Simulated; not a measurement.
{"formula": "YCoO3", "space_group": "Pnma", "property": "point defect", "of": {"defect": "C on O's site", "site": ["O", "8d", 0.2, 0.5488, 0.6945]}, "method": {"name": "r²SCAN supercell at one k-point, searched from several starting structures in PBEsol, corrected for its size, and set against HSE06's band edges", "program": "VASP 6.6.1, with our DFT code for the band edges and the permittivity, and pydefect 0.10.1 for the correction", "known_error": "Twenty-four acceptors' levels were 0.26 eV from measured ones on average, and mostly too deep; formation energies were 0.5 eV off for Schottky and Frenkel pairs, nearly all in halides, and a like calculation of neutral oxygen vacancies was 0.8 eV off."}, "notes": ["Each charge's spin was chosen at a k-point that splits degenerate levels, and in PBEsol unless another came close there, so a higher one may be the true one. Only the nearest neighbours are listed, so longer bonds may be left out. The host's Co may turn high-spin beside a defect, which wasn't sought, so lower states may have been missed.", "The remaining notes are on the crystal's structure and ground state.", "A real form can lie above another if it is made at high pressure or temperature. DFT can also misrank two forms, as r²SCAN puts rutile above anatase, and hcp Co above bcc."], "caution": "Some of these results are doubtful; see the notes after them.", "values": {"stable_charges": null, "transition_levels": null, "formation_energy_with_fermi_level_at_valence_band_top_eV": null, "formation_energy_with_fermi_level_in_mid_gap_eV": null}, "structure": {"cell": {"a": 5.413, "b": 7.358, "c": 5.131}, "sites": [["Y", "4c", 0.0697, 0.25, 0.4816], ["Co", "4a", 0, 0, 0], ["O", "4c", 0.4739, 0.25, 0.5968], ["O", "8d", 0.2, 0.5488, 0.6945]], "relaxed_in": "r²SCAN", "starting_structure": "a calculated one from the Materials Project"}, "ground_state": {"method": "r²SCAN", "program": "our DFT code", "energy_above_hull_meV_per_atom": 14, "magnetic_order": "none"}, "notes_on_the_results": {"notes": ["Charges from +2 to −2 were calculated, in a supercell of 80 atoms whose images lie 10.3 Å apart. There, at one mean-value k-point, away from Γ, VASP relaxed 17 defect structures with PBEsol, and then, with r²SCAN, the best at each charge that the defect held. A relaxation stops, often at its first step in the second functional, once it is predicted to gain under 4 meV more in the first or 8 meV in the second, and that gain is counted. One that runs out of steps may have up to 50 meV left. The size correction (after Kumagai and Oba) uses a static permittivity of 16.7 to 17.5 by axis. Of two sites it is on the one that is lowest at a charge of −2, by 0.03 eV in PBEsol. Its other charges were started only there, and on another site its levels may differ.", "The band edges are HSE06's, by our DFT code, 3.2 eV apart. Aligned by the mean electrostatic potential, HSE06's valence-band top lies 1.65 eV below r²SCAN's, and its conduction-band bottom 0.54 eV above r²SCAN's, whose gap is 0.98 eV with the supercell's settings. Unless it is said below, a deep level stays put while those edges move, so its depth changes by that edge's shift.", "The defect's levels aren't settled, since at a charge of +1 a run didn't finish or didn't settle.", "The study goes on without counting those runs of the defect, so none of the numbers below is settled. As the Fermi level rises through the gap, the defect's charge goes from +2 to +1, then −1. (+2/+1) lies 1.50 eV above the valence-band top and 1.66 eV below the conduction-band bottom. (+1/−1) lies 2.22 eV above the valence-band top and 0.95 eV below the conduction-band bottom. It takes more than one electron at once (negative U), and there the charge 0 lies 0.25 eV higher.", "At a charge of −1, with three unpaired electrons and 65% of the atoms' spin on two Co, it has 2 Co at 1.69 Å and 3 Y at 2.52 to 2.64 Å, where O had 2 Co at 1.94 Å and 3 Y at 2.27 to 2.55 Å. At a charge of +1, with three unpaired electrons and 71% of the atoms' spin on one Co, it has 1 O at 1.32 Å, 2 Co at 1.81 to 1.83 Å and 1 Y at 2.68 Å, where O had 2 Co at 1.94 Å and 3 Y at 2.27 to 2.55 Å (of which 2 Y are now 2.75 to 2.87 Å away), and lies 0.6 Å off the site, and one O atom has moved 1.0 Å towards the defect's site. At a charge of +2, it has 1 O at 1.32 Å, 2 Co at 1.80 to 1.83 Å and 1 Y at 2.67 Å, where O had 2 Co at 1.94 Å and 3 Y at 2.27 to 2.55 Å (of which 2 Y are now 2.77 to 2.89 Å away), and lies 0.6 Å off the site, and one O atom has moved 0.9 Å towards the defect's site.", "Formation energy, not settled: 7.74 eV with the Fermi level in mid-gap (4.65 eV at the valence-band top and 7.43 eV at the conduction-band bottom), with chemical potentials, counted from the elements at 0 K, of −3.19 eV for C and −1.09 eV for O, in equilibrium with solid Y₂O₃ from the Materials Project, solid Co₃O₄ from the Materials Project and solid Y₂O₂(CO₃) (structure by analogy). By these energies the crystal can't form from O₂ at 1000 K and 1 bar (−1.10 eV for O), so the growth that needs the least of that gas is taken, whether or not it is the best.", "At a charge of +1 at least one starting structure didn't settle, or rearranged the whole cell, and is left out.", "The remaining notes are on the crystal's structure and ground state.", "The crystal lies 14 meV per atom above another structure of this formula, one from our own calculations in space group P2_1/m.", "At its size, the gap in r²SCAN is typically 20 to 40% too narrow, by our tests, and can be under half the real one."]}, "run_times": {"this_property": ["Our DFT code, r²SCAN single point, 2 runs (20 atoms): 9 s (54 k-points) and 15 s (200 k-points) on 4 vCPUs (AMD EPYC).", "Our DFT code, HSE06 single point with band energies (20 atoms, 90 k-points, bands at 4 k-points): 3.4 min on 16 vCPUs (AMD EPYC).", "Our DFT code, r²SCAN single point with band energies (20 atoms, 96 k-points, bands at 4 k-points): 21 s on 4 vCPUs (AMD EPYC).", "Our DFT code, r²SCAN DFPT Γ-point phonons, permittivity and Born charges with their ground state (20 atoms, 120 k-points, further k-points of its own for the field's response): 3.2 min on 16 vCPUs (AMD EPYC).", "pydefect, finite-size charge corrections, 17 runs: 2 to 4 s each on 4 vCPUs (Intel Xeon), summing to 40 s.", "Its runs, timed or not, include those on the perfect crystal, and any on an element, but not those behind its hull of competing phases."]}}